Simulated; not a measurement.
{"formula": "CePa9O20", "space_group": "P-1", "property": "magnetic ground state among collinear orders", "method": {"name": "r²SCAN", "program": "dft", "known_error": "On compounds of Ce, Yb and the actinides in our tests, it told rightly whether a magnet has a net moment or is an antiferromagnet in 29 of 41, and gave moments to 30 of 43 that have no magnetic order. Its competing phases and elements may have used any of our builds. Put on one zero, their energies agreed within 0.13 meV per atom in nine of ten, but about one magnetic run in fifty ended in another state."}, "notes": ["The moments are spins alone, and a site's is that within a sphere whose radius is about 0.4 of its atom's shortest bond.", "A label such as Pa1 counts that element's sites, in the structure's order.", "The values with spin–orbit coupling rest on a further run, with no atom moved and the spins started along c. All the others leave it out. A small change in Ce's spin doesn't show that the coupling matters little.", "The polarisation is averaged over about 0.1 eV.", "Few compounds of Pa have been made, so a missing competing phase is likelier than usual.", "r²SCAN leaves the 4f electron of trivalent Ce at the Fermi level, which can make an insulator a metal. A partly filled 4f shell has several states in r²SCAN, and a calculation can end in one that is up to 0.1 eV per atom above the lowest.", "A partly filled 5f shell has several states in r²SCAN, and a calculation can end in one that is up to 0.1 eV per atom above the lowest, with another gap and another ranking of the magnetic orders.", "The moments on protactinium are the spins alone, without the orbital moment, which opposes the spin and is usually as large or larger. The real moments on protactinium, and their order, may be quite different, or they may vanish.", "r²SCAN can give a metal moments that are too large, or that the real one lacks, and can choose the wrong order.", "The moment on Ce is the spin alone, without the orbital moment, which opposes the spin and is usually larger."], "caution": "Some of these results are doubtful; see the notes after them.", "structure": {"cell": {"a": 6.713, "b": 7.762, "c": 8.675, "alpha": 103.13, "beta": 97.47, "gamma": 106.71}, "sites": [["Ce", "1a", 0, 0, 0], ["Pa", "1c", 0, 0.5, 0], ["Pa", "2i", 0.2004, 0.3996, 0.3995], ["Pa", "2i", 0.2004, 0.9006, 0.4004], ["Pa", "2i", 0.3994, 0.3, 0.801], ["Pa", "2i", 0.4, 0.8003, 0.8003], ["O", "2i", 0.051, 0.2349, 0.8456], ["O", "2i", 0.0528, 0.7124, 0.8428], ["O", "2i", 0.1472, 0.1739, 0.5501], ["O", "2i", 0.1512, 0.6749, 0.5438], ["O", "2i", 0.2578, 0.6265, 0.2487], ["O", "2i", 0.2598, 0.1294, 0.2593], ["O", "2i", 0.3531, 0.5745, 0.9504], ["O", "2i", 0.36, 0.0791, 0.9457], ["O", "2i", 0.4476, 0.0266, 0.6476], ["O", "2i", 0.4445, 0.5202, 0.6494]], "relaxed_in": "r²SCAN", "starting_structure": "a guess, made by putting other elements into another crystal's structure, and relaxing or resizing it with learned potentials"}, "values": {"magnetic_order": "ferrimagnetic", "kind_of_order_is_decided_in_this_method": false, "net_moment_μB_per_formula_unit": 7.0, "magnetisation_T": 0.2, "site_moments_μB": {"Ce": 0.92, "Pa1": 0.65, "Pa2": 0.69, "Pa3": 0.64, "Pa4": [0.63, 0.43], "Pa5": [0.69, -0.55]}, "spin_polarisation_at_fermi_level_percent": 88, "whole_band_gap_of_the_insulating_spin_eV": 0.36, "with_spin_orbit": {"sizes_of_spin_moments_μB": {"Ce": 0.87, "Pa": {"from": 0.11, "to": 0.22}}, "net_spin_moment_μB_per_formula_unit": 3.09}, "without_it_on_the_same_k_points": {"sizes_of_spin_moments_μB": {"Ce": 0.92, "Pa": {"from": 0.43, "to": 0.69}}, "net_spin_moment_μB_per_formula_unit": 7.0}, "list_of_orders": [{"order": "parallel spins", "energy_meV_per_magnetic_atom": 0}, {"order": "spins opposed in none of the Pa4–Pa4 pairs at 3.85 Å, none of the Pa5–Pa5 pairs at 3.86 Å, all of the Pa2–Pa2 pairs at 3.87 Å and none of the Ce–Pa2 pairs at 3.87 Å", "energy_meV_per_magnetic_atom": 0.2}, {"order": "the ground state's order (spins opposed in none of the Pa4–Pa4 pairs at 3.85 Å, all of the Pa5–Pa5 pairs at 3.86 Å, none of the Pa2–Pa2 pairs at 3.87 Å and none of the Ce–Pa2 pairs at 3.87 Å)", "energy_meV_per_magnetic_atom": 1.3}, {"order": "Ce opposed to Pa (spins opposed in none of the Pa4–Pa4 pairs at 3.85 Å, none of the Pa5–Pa5 pairs at 3.86 Å, none of the Pa2–Pa2 pairs at 3.87 Å and all of the Ce–Pa2 pairs at 3.87 Å)", "energy_meV_per_magnetic_atom": 1.3}, {"order": "spins opposed in all of the Pa4–Pa4 pairs at 3.85 Å, all of the Pa5–Pa5 pairs at 3.86 Å, none of the Pa2–Pa2 pairs at 3.87 Å and none of the Ce–Pa2 pairs at 3.87 Å", "energy_meV_per_magnetic_atom": 2.1}]}, "ground_state": {"method": "r²SCAN", "program": "dft", "energy_above_hull_meV_per_atom": 0}, "notes_on_the_results": {"notes": ["By their coarse meshes of k-points, the list's energies can be several meV off.", "The magnetic order is undecided, since the lowest states are too close to rank with confidence. One of them has opposed spins and no net moment, and the values are for another. Pa spins are opposed in all of the Pa5–Pa5 pairs at 3.87 Å and in none of the Pa3–Pa3 pairs at 3.87 Å.", "This is the lowest state found from 64 collinear starts. The list's distances and energies, per magnetic atom, are from rougher runs with fewer k-points, on the structure relaxed from parallel spins. The list leaves out further states, from +2.2 up. The atoms that count as magnetic here are all of the Ce and 8/9 of the Pa.", "In its magnetic order, a distortion shifts atoms by up to 0.02 Å, which is averaged out in the structure that is given. Before that averaging, half of Pa4 has 8 O at 2.32 to 2.37 Å and half has 8 O at 2.33 to 2.40 Å; Ce has 8 O at 2.44 to 2.49 Å.", "It is a half-metal, with its gap in the minority spin. The polarisation's average reaches an edge of that gap, so the polarisation isn't a half-metal's 100% in the other spin, and the crystal may only be near one. r²SCAN puts the filled 5f levels of protactinium too high and the empty ones too low, which can close a gap, and then makes its magnetic order and spin polarisation unreliable. Such salts are usually insulators, so the real crystal may well have a gap.", "Spin–orbit coupling takes the ground state's density of states at the Fermi level from 0.16 to 0.93 per eV per atom. So large a change may come from a sharp peak, and is then unreliable."]}}